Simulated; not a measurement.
{"formula": "BaCu2Si", "space_group": "Cmcm", "property": "electric field gradients and quadrupole couplings", "method": {"name": "r²SCAN", "program": "dft", "known_error": "In our tests on 74 crystals, 83 quadrupole couplings of various elements lay typically 10% from the measured ones, and within 25% four times in five, though small ones can be far off."}, "notes": ["The gradients are for atoms at rest. Vzz is the tensor's principal value of largest size. A coupling is the size of eQVzz/h, for the isotope's tabulated quadrupole moment Q (Stone, IAEA, INDC(NDS)-0833, 2021)."], "caution": "Some of these results are doubtful; see the notes after them.", "values": {"sites": {"Ba": {"Vzz_1e21_V_per_m2": 18.6, "asymmetry": 0.93, "isotope": "137Ba", "quadrupole_coupling_size_MHz": 106, "highest_NQR_line_MHz": 60.2}, "Cu": {"Vzz_1e21_V_per_m2": 3.78, "asymmetry": 0.24, "Vzz_axis": "at 77° to its shortest bond (to Si)", "isotope": "63Cu", "quadrupole_coupling_size_MHz": 20.1, "highest_NQR_line_MHz": 10.2}, "Si": {"Vzz_1e21_V_per_m2": 1.2, "asymmetry": 0.01}}}, "structure": {"cell": {"a": 4.024, "b": 12.131, "c": 6.907}, "sites": [["Ba", "4c", 0, 0.0409, 0.25], ["Cu", "8f", 0, 0.3022, 0.0692], ["Si", "4c", 0, 0.7657, 0.25]], "relaxed_in": "r²SCAN", "starting_structure": "a calculated one from the Alexandria database"}, "ground_state": {"method": "r²SCAN", "program": "dft", "energy_above_hull_meV_per_atom": 51, "magnetic_order": "none"}, "notes_on_the_results": {"notes": ["By Löwdin's projections, Cu's d orbitals hold 9.71 electrons, and dxy + dx²−y² − (dxz + dyz)/2 − dz² is −0.07, with z along the axis of Vzz. These counts move charge from anions to cations, so they compare only between sites with like neighbours, and to about 0.03 electron. A positive imbalance makes Vzz more positive, but uneven p orbitals, which aren't counted, often outweigh it.", "At Ba and Si, a coarser mesh of k-points may change the gradient by up to a quarter, or by 0.04 × 10²¹ V/m² where it is small.", "Where the asymmetry is near 1, Vzz's sign and axis say little.", "The remaining notes are on the crystal's structure and ground state.", "The crystal lies 51 meV per atom above another structure of this formula, one from Alexandria in space group P6_3/mmc."]}, "run_times": {"this_property": ["r²SCAN single point with electric field gradients, 2 runs (8 atoms): 15 s (1,120 k-points) and 40 s (2,400 k-points) on 16 vCPUs (Intel Xeon).", "r²SCAN single point (8 atoms, 480 k-points): 50 s on 4 vCPUs (Intel Xeon).", "Together these used 18 vCPU-minutes."]}}